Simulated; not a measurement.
{"formula": "KHfH2Cl8", "space_group": "P-1", "property": "effective masses", "method": {"name": "r²SCAN+rVV10 without spin–orbit coupling or phonons, as the bare bands' conductivity masses, averaged over each edge's carriers at 300 K", "program": "The DFT code and BoltzTraP2 26.3.1"}, "notes": ["A carrier's mass is the harmonic mean over directions.", "The distance to the next band is the least at one k-point, among the states within 0.1 eV of the edge.", "A density-of-states mass is that of one band with both spins which would hold as many carriers.", "The moments are held in their order, which a real crystal may have lost at 300 K. Another order, even of nearly the same energy, can halve or double a heavy mass.", "Values are capped at 50 mₑ. A heavier mass is only rough, and the interpolation's noise can make it far too light.", "Coordinates of k are in the reciprocal axes of the conventional cell.", "The remaining notes are on the crystal's structure and ground state.", "Where the moments lie on non-metals, the gap in r²SCAN+rVV10 can be far narrower than a hybrid functional's.", "r²SCAN+rVV10 can choose the wrong magnetic order, or give one to a crystal that really has none."], "caution": "Some of these results are doubtful; see the notes after them.", "structure": {"cell": {"a": 6.137, "b": 7.686, "c": 7.29, "alpha": 69.99, "beta": 83.73, "gamma": 80.72}, "sites": [["K", "1a", 0, 0, 0], ["Hf", "1g", 0, 0.5, 0.5], ["H", "2i", 0.3186, 0.3139, 0.122], ["Cl", "2i", 0.1399, 0.5686, 0.159], ["Cl", "2i", 0.1622, 0.1792, 0.5667], ["Cl", "2i", 0.3418, 0.5911, 0.5819], ["Cl", "2i", 0.41, 0.1544, 0.1042]], "relaxed_in": "r²SCAN+rVV10", "starting_structure": "a calculated one from the Alexandria database"}, "values": {"electron_mass_mₑ": 17, "electron_masses_by_direction_mₑ": {"at 3° from a": 6.2, "at 3° from c": "over 50", "normal to the ac plane": "over 50"}, "electron_mass_within_layers_mₑ": 12, "electron_density_of_states_mass_mₑ": 8.8, "effective_density_of_conduction_states_at_300_K_per_cm3": 6.5e+20, "conduction_bottom_at": "zone-boundary point k = (0.5, 0, 0)", "distance_to_the_next_conduction_band_of_its_spin_eV": 3.57, "distance_to_the_conduction_bottom_of_the_other_spin_eV": 3.57, "hole_mass_mₑ": 10, "hole_masses_by_direction_mₑ": {"at 5° from the normal to the bc plane": 5.0, "at 9° from c": 15, "at 9° from the normal to the ac plane": 35}, "hole_mass_within_layers_mₑ": 8.2, "hole_density_of_states_mass_mₑ": 9.7, "effective_density_of_valence_states_at_300_K_per_cm3": 7.6e+20, "valence_top_at": "zone-boundary point k = (0.5, 0, 0.5)", "distance_to_the_next_valence_band_of_its_spin_eV": 0.05, "distance_to_the_valence_top_of_the_other_spin_eV": 0.03}, "ground_state": {"method": "r²SCAN+rVV10", "program": "dft", "energy_above_hull_meV_per_atom": 86, "magnetic_order": "ferromagnetic", "kind_of_order_is_decided_in_this_method": false}, "notes_on_the_results": {"notes": ["Electrons, whose edge lies at the zone-boundary point k = (0.5, 0, 0): 6.21 mₑ at 3° from a, 68 at 3° from c and 610 normal to the ac plane, with a harmonic mean of 16.9. Within the layers the mass runs from 6.21 mₑ at 2° from a to 170 at 5° from [01−1], with a harmonic mean of 12.0, or 11.1 with the heavier counted as 50. Their density-of-states mass, that of one band with both spins which would hold as many carriers as all their valleys do, is 8.77 mₑ. At the edge's own wavevector, the next band of its spin lies 3.62 eV higher. Among the states within 0.1 eV of the edge, that vertical distance falls to about 3.57 eV. The other spin's edge lies about 3.57 eV higher.", "HSE06 puts the valence top at Γ, so the holes' masses may differ from these.", "The gap of these bands, 1.04 eV, is well under HSE06's, 1.94, so their edges may be other states than the real ones, or have other shapes.", "The remaining notes are on the crystal's structure and ground state.", "The crystal's relaxation moved far from the starting structure.", "The magnetic order is undecided, since the lowest states are too close to rank with confidence."], "on_the_method": {"known_error": "We have no test on magnets or on bands as narrow as its electrons' and holes', whose masses depend strongly on the functional, and whose real carriers often hop as small polarons."}}, "run_times": {"this_property": ["r²SCAN+rVV10 single point with band energies, 5 runs (12 atoms, 140 k-points, spin-polarised): from 39 s (bands at 308 k-points) to 47 s (bands at 320 k-points) on 16 vCPUs (Intel Xeon), summing to 3.5 min.", "BoltzTraP2, band interpolation and Boltzmann transport (12 atoms, 12 bands, 453 irreducible k-points): 8 s on 4 vCPUs (AMD EPYC).", "Together these used 56 vCPU-minutes."]}}